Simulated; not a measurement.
{"formula": "La2Ni4GaGe3", "space_group": "P-4m2", "property": "optical response and colour of a metal", "method": {"name": "r²SCAN", "program": "dft", "known_error": "In our tests on 21 metals, its reflectance near 633 nm missed the measured one by 4 percentage points in the median, but by 19 to 28 in copper, TiN and AuAl₂, and in an earlier test by 38 in VN."}, "notes": ["The spectrum is that of independent particles, without local fields or spin–orbit coupling. The free electrons' damping isn't calculated, but taken as 0.1 eV. The transitions between bands are smeared by 0.1 eV, and their lifetimes, which would smooth peaks and dips, are left out.", "A reflectance is a flat surface's at normal incidence, and the colour is that of its mirror reflection in daylight. They and ε are means over polarisations. The film is free-standing and has that mean ε, and the sunlight is AM1.5G. The sphere is far smaller than the wavelength, and a value for a range is a mean over photon energy.", "r²SCAN misplaces the f levels of La, so the transitions from or to them are unreliable.", "The lowest plasmon is taken as the first energy at which ε₁ rises through zero with an ε₂ under 2, or under 5 if that zero is sharp. The strongest peak of energy loss can lie far higher. Over 8 eV ε₁ often grazes zero, so the plasmon can be many eV wide, and another zero could have counted. Its energy hasn't been tested against measurement."], "structure": {"cell": {"a": 4.187, "c": 9.756}, "sites": [["La", "2g", 0, 0.5, 0.2478], ["Ni", "1a", 0, 0, 0], ["Ni", "1b", 0.5, 0.5, 0], ["Ni", "2g", 0, 0.5, 0.6278], ["Ga", "1c", 0.5, 0.5, 0.5], ["Ge", "1d", 0, 0, 0.5], ["Ge", "2g", 0, 0.5, 0.8763]], "relaxed_in": "r²SCAN", "starting_structure": "a calculated one from the Alexandria database"}, "values": {"unscreened_plasma_energy_of_free_electrons_eV": 4.04, "least_unscreened_plasma_energy_over_polarisations_eV": 3.01, "polarisation_of_plasmon_and_onset": "across c", "lowest_plasmon_eV": 14.67, "interband_onset_eV": null, "reflectance_percent": {"450 nm": 40, "550 nm": 47, "633 nm": 52, "650 nm": 53}, "permittivity_at_633_nm": {"ε1": -2.9, "ε2": 13}, "interband_ε2": {"0.5 eV": 78, "0.75 eV": 38, "1 eV": 25, "1.25 eV": 18, "1.5 eV": 16, "2 eV": 13, "3 eV": 11, "5 eV": 8.5}, "plasmonic_quality_−ε1/ε2_at_633_nm": 0.22, "colour_CIELAB": {"L*": 74, "a*": 2, "b*": 7, "C*": 8}, "sunlight_absorbed_by_an_opaque_piece_percent": 43, "daylight_through_a_10_nm_film_percent": 36, "width_of_hyperbolic_range_eV": 0.0, "absorption_of_a_small_sphere_in_water_um2_per_um3": {"400 to 700 nm": 21, "700 to 1350 nm": 7.3}, "mean_interband_ε2_from_800_to_2500_nm": 30}, "ground_state": {"method": "r²SCAN", "program": "dft", "energy_above_hull_meV_per_atom": 0, "magnetic_order": "none"}, "notes_on_the_results": {"notes": ["The free electrons' plasma energy is 4.04 eV (4.5 across c and 3.0 along c). The plasmon is given for light polarised across c, where the crystal conducts best. That polarisation's ε₁ first rises through zero at 2.72 eV, but with an ε₂ of 9.4 that is too damped to count as a plasmon. The lowest zero that is sharp, or has little loss, is the plasmon at 14.67 eV.", "Up to 8 eV, the mean ε₂ of the transitions between bands has local peaks of 11 at 4.4 eV and 8.8 at 6.8 eV. For light polarised across c, the ε₂ of the transitions between bands is already over 1 at 0.3 eV, the lowest energy that is looked at, so no onset is given. A clear window, in which it stays under 1 just above the plasmon, is looked for only where the plasmon lies under 5 eV.", "At 633 nm, depending on the polarisation, it reflects 54% across c and 47% along c, a contrast of 6 points by the unrounded values.", "The absorption of a small sphere of it in water has no strong, clear peak between 0.5 and 5 eV, but rises to 55 μm² per μm³ by 5 eV. The sphere's plasmon needs ε₁ near −3.5 and a small ε₂.", "From 4.61 eV to 5.31 eV, ε₁ is negative for one polarisation and positive for another, and that is the widest of several such stretches. But to count as hyperbolic it has to be larger in size than ε₂ in both, and no such range is 0.05 eV wide. Within that stretch it comes nearest at 4.97 eV, where ε is −0.99 + 8.6i across c and 1.0 + 8.7i along c."]}, "run_times": {"this_property": ["r²SCAN single point with independent-particle optics (10 atoms, 384 k-points, 192-point k-mesh for the optics, 173 bands, k·p interpolation between the k-points): 2.0 min on 4 vCPUs (AMD EPYC)."]}}